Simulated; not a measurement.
{"formula": "SrMoO4", "space_group": "Cmcm", "property": "refractive index and optical absorption", "method": {"name": "r²SCAN by independent particles, moved to HSE06's gap, without excitons, local fields, phonons or spin–orbit coupling", "program": "dft", "known_error": "In our tests on 54 crystals with direct gaps over 1.2 eV, it missed the refractive index measured below the gap by 3% on average, while Abbe numbers were about a quarter too high, and absorption near the edge was often only half the measured."}, "notes": ["The onsets share the error of HSE06's gap. In our tests on 35 oxides of early transition metals to which it gave over 4 eV, HSE06's gap was always wider than the measured one, mostly an edge of absorption, by 1.0 eV on average.", "Coordinates of k are in the reciprocal axes of the conventional cell.", "The remaining notes are on the crystal's structure and ground state.", "In a wide-gap oxide of Ti, V, Nb, Ta, Mo or W, the gap in r²SCAN is typically 0 to 15% below the measured edge of absorption, by our tests."], "structure": {"cell": {"a": 7.632, "b": 6.79, "c": 7.669}, "sites": [["Sr", "4c", 0, 0.1236, 0.25], ["Mo", "4c", 0, 0.6313, 0.25], ["O", "8f", 0, 0.2106, 0.5669], ["O", "8g", 0.1847, 0.474, 0.25]], "relaxed_in": "r²SCAN", "starting_structure": "a calculated one from the Open Quantum Materials Database"}, "values": {"refractive_index_at_long_wavelengths": 1.88, "electronic_permittivity": 3.53, "refractive_index_at_589_nm": 1.92, "refractive_index_at_589_nm_by_polarisation": {"along a": 1.89, "along b": 1.97, "along c": 1.89}, "birefringence_at_long_wavelengths": 0.078, "birefringence_at_589_nm": 0.084, "abbe_number": 33, "onset_of_direct_absorption_at_1_per_μm_eV": 5.59, "onset_above_band_gap_eV": 0.13, "onset_of_direct_absorption_at_10_per_μm_eV": 5.75, "direct_absorption_at_589_nm_per_μm": 0, "efficiency_of_an_ideal_solar_cell_0.5_μm_thick_by_direct_absorption_percent": 0.0}, "measured": ["Measured on SrMoO4 (I41/a): refractive index 1.91 (at 589 nm).", "Measured on SrMoO4 (I41/a): refractive index 1.866 (at 1800 nm, in the basal plane, minimum deviation in a prism).", "Measured on SrMoO4 (I41/a): refractive index 1.8708 (single crystal, at 1600 nm, along c, prism minimum deviation at 1.6 µm).", "Measured on SrMoO4 (scheelite, I41/a): refractive index 1.94 (single crystal).", "Measured on SrMoO4 (I41/a): refractive index 1.921 (at 589 nm, in the basal plane).", "Measured on SrMoO4 (I41/a): refractive index 1.869 (along c, n_infinity, electronic long-wavelength limit)."], "ground_state": {"method": "r²SCAN", "program": "dft", "energy_above_hull_meV_per_atom": 64, "magnetic_order": "none"}, "notes_on_the_results": {"notes": ["Every transition is moved up by 1.08 eV, which makes the least direct gap 5.45 eV, as in HSE06. That is also its band gap.", "The transition across r²SCAN's least direct gap, at the zone-boundary point k = (1, 0, 0), is forbidden or nearly so: its Kane energy 2|p|²/m is under 0.01 eV. The first transition at that point whose mean Kane energy is 1 eV or more lies 0.23 eV higher.", "Some polarisation reaches 1 per μm at 5.57 eV, and at 5.67 eV all of them do, a spread of 0.10 eV. By axis, it is first reached at 5.67 eV along a, 5.62 eV along b and 5.57 eV along c.", "Up to 12 eV, the mean ε₂, smoothed, has peaks of 6.3 at 6.6 eV, 6.5 at 9.2 eV and 3.9 at 10.9 eV.", "The remaining notes are on the crystal's structure and ground state.", "The crystal lies 64 meV per atom above another structure of this formula, one from the Materials Project in space group I4_1/a."]}, "run_times": {"this_property": ["HSE06 single point (12 atoms, 32 k-points): 6 s on 16 vCPUs (AMD EPYC).", "r²SCAN single point with independent-particle optics, 2 runs (12 atoms, 96 k-points): 11 s (1 k-point for the optics, 43 empty bands) and 2.4 min (61 empty bands) on 4 vCPUs (AMD EPYC).", "Together these used 12 vCPU-minutes."]}}